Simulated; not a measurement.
{"formula": "Sc2Zr2O7", "space_group": "C2/m", "property": "band gap", "method": {"name": "HSE06, without phonons or spin–orbit coupling, but for the values that name the coupling", "program": "dft"}, "notes": ["Coordinates of k are in the reciprocal axes of the conventional cell."], "values": {"band_gap_eV": 5.95, "gap_type": "indirect, but nearly direct", "valence_top_at": "zone-boundary point k = (0, 1, 0.5)", "conduction_bottom_at": "Γ", "least_direct_gap_eV": 5.97, "least_direct_gap_at": "Γ", "band_gap_with_spin_orbit_eV": 5.95}, "structure": {"cell": {"a": 6.707, "b": 8.922, "c": 5.479, "beta": 100.57}, "sites": [["Sc", "4g", 0, 0.3113, 0], ["Zr", "4i", 0.2578, 0, 0.3969], ["O", "2c", 0, 0, 0.5], ["O", "4i", 0.4442, 0, 0.7438], ["O", "8j", 0.2284, 0.1846, 0.1953]], "relaxed_in": "r²SCAN", "starting_structure": "a calculated one from the Alexandria database"}, "ground_state": {"method": "r²SCAN", "program": "dft", "energy_above_hull_meV_per_atom": 178, "band_gap_eV": 4.87, "magnetic_order": "none"}, "notes_on_the_results": {"notes": ["Spin–orbit coupling doesn't change the gap in r²SCAN on this structure, and so is taken not to change HSE06's."], "on_the_method": {"known_error": "In our tests on crystals other than halides to which it gave 4 to 6 eV, HSE06 missed 14 measured band gaps by 0.4 eV on average, nearly always too narrow, and 28 edges of absorption by as much, either way."}}, "run_times": {"this_property": ["HSE06 single point with band energies (11 atoms, 36 k-points, bands at 7 k-points): 15 s on 16 vCPUs (AMD EPYC).", "r²SCAN+SOC single point with band energies (11 atoms, 64 k-points, with a search for the band edges over many further k-points): 12 s on 16 vCPUs (AMD EPYC).", "Together these used 7.2 vCPU-minutes.", "Of these, the runs added for a study of the band edges with spin–orbit coupling (methods run: r²SCAN+SOC) used 3.2 vCPU-minutes.", "A calculation may also rest on runs that weren't added for it."]}}